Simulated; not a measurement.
{"formula": "C7H6O2", "space_group": "P2_1/c", "property": "spin–orbit splittings at the band edges", "method": {"name": "r²SCAN with spin–orbit coupling", "program": "dft", "known_error": "In our tests on 11 semiconductors with no atom heavier than tellurium, r²SCAN's split-off energies were typically 5% under the measured ones (in Carrier and Wei, arXiv:cond-mat/0403409), while its gaps are usually too narrow, and its spin splittings have had only one test against measurement (Sakano et al., arXiv:1205.3005)."}, "notes": ["The bands, and so the gap, were made self-consistent with spin–orbit coupling, with no atom moved.", "The crystal has an inversion, which with time reversal keeps every level twofold, so no band's spins are split.", "Coordinates of k are in the reciprocal axes of the conventional cell.", "The remaining notes are on the crystal's structure and ground state.", "In a crystal of molecules, the gap in r²SCAN+rVV10 was typically 35 to 45% narrower than by G₀W₀ in our tests."], "values": {"r²SCAN_gap_without_the_coupling_eV": 3.07, "r²SCAN_gap_with_the_coupling_eV": 3.07, "valence_top_at": "near k = (0.38, 0, 0.08)", "conduction_bottom_at": "near k = (0, 0, 0.42)", "valence_spin_splitting_meV": 0, "valence_spin_splitting_coefficient_α_eV_Å": 0, "conduction_spin_splitting_meV": 0, "conduction_spin_splitting_coefficient_α_eV_Å": 0}, "structure": {"cell": {"a": 6.246, "b": 13.681, "c": 6.619, "beta": 103.24}, "sites": [["C", "4e", 0.0017, 0.2234, 0.1074], ["C", "4e", 0.0504, 0.125, 0.1207], ["C", "4e", 0.118, 0.1044, 0.6341], ["C", "4e", 0.1705, 0.2069, 0.6457], ["C", "4e", 0.2711, 0.0956, 0.1734], ["C", "4e", 0.3927, 0.2377, 0.6974], ["C", "4e", 0.4417, 0.1626, 0.2116], ["H", "4e", 0.0583, 0.5852, 0.9049], ["H", "4e", 0.0799, 0.571, 0.4061], ["H", "4e", 0.1673, 0.7487, 0.4321], ["H", "4e", 0.3106, 0.0184, 0.1851], ["H", "4e", 0.3886, 0.6385, 0.2469], ["H", "4e", 0.481, 0.1071, 0.7128], ["O", "4e", 0.2583, 0.0387, 0.6645], ["O", "4e", 0.4442, 0.672, 0.767]], "relaxed_in": "r²SCAN+rVV10", "starting_structure": "a measured one from the Crystallography Open Database"}, "ground_state": {"method": "r²SCAN+rVV10", "program": "dft", "energy_above_hull_meV_per_atom": 215, "magnetic_order": "none"}, "notes_on_the_results": {"notes": ["Without the coupling, neither edge is a threefold level that lies clear of the other bands, so no split-off energy is given.", "The remaining notes are on the crystal's structure and ground state.", "Its volume ends 8% smaller than in the measured structure from which it began. The calculation leaves out thermal and zero-point expansion."]}, "run_times": {"this_property": ["r²SCAN single point, 2 runs (60 atoms): 6 s (18 k-points) and 17 s (72 k-points) on 16 vCPUs (Intel Xeon).", "r²SCAN single point with band energies, 3 runs (60 atoms, 18 k-points): from 12 s (bands at 25 k-points) to 23 s (bands at 46 k-points) on 16 vCPUs (Intel Xeon), summing to 56 s.", "r²SCAN+SOC single point with band energies (60 atoms, 18 k-points, with a search for the band edges over many further k-points): 21 s on 16 vCPUs (AMD EPYC).", "Together these used 27 vCPU-minutes."]}}